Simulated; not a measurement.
{"formula": "Co7Ga3", "space_group": "C2/m", "property": "orbital make-up of the electronic states", "method": {"name": "r²SCAN, with Löwdin's projections of the states", "program": "our DFT code", "known_error": "In our tests on 61 crystals, our DFT code and VASP agreed within 0.05 eV on a centre and 1 point on a share nine times in ten, but another choice of orbitals often changes a share by 10 to 60% of itself, and typically moves a centre by 0.1 eV, or by 0.3 for an early metal's d and 0.7 for a metal's p."}, "notes": ["Our DFT code projects the states on free atoms' orbitals, made orthogonal by Löwdin's method, and our own script averages over energy, so counts and shares are approximate.", "A shell's centre is the mean energy of the middle 80% of its filled states, over all its element's atoms, and its marks are the means around their 10% and 90% points. Its count includes its share of the bonds, so a formally empty shell has one too.", "Energies are from the Fermi level, and states are counted down to −12 eV, or −17 for Ga 4s and Ga 4p. A shell may have gaps between its marks, so its centre is a mean and needn't be a level. Weight in a distant band can pull a mark far out, and the centre too.", "Densities of states are of both spins, and are converged to about 5%, except beside narrow peaks and in dips. Those at the Fermi level are averaged over about 0.1 eV, so beside a steep edge they take in its tail.", "The rest of the states lies in shells that aren't named, such as most elements' outer s, or in no orbital, as between the atoms. Most metals' empty p shells aren't projected on, so their neighbours' counts and shares take in part of that weight.", "The remaining notes are on the crystal's structure and ground state.", "r²SCAN puts the magnetic metals Cr, Fe and Co too low in energy beside many of their compounds, so one that has been made can seem unstable, most of all where that element is among its competing phases.", "r²SCAN can give a metal moments that are too large, or that the real one lacks, and can choose the wrong order."], "structure": {"cell": {"a": 12.112, "b": 4.021, "c": 4.935, "beta": 105.97}, "sites": [["Co", "2a", 0, 0, 0], ["Co", "4i", 0.2001, 0, 0.8031], ["Co", "4i", 0.4024, 0, 0.6057], ["Co", "4i", 0.4003, 0, 0.1009], ["Ga", "2c", 0, 0, 0.5], ["Ga", "4i", 0.2014, 0, 0.2941]], "relaxed_in": "r²SCAN", "starting_structure": "a calculated one from the Alexandria database"}, "values": {"filled_shells": {"Co 3d": {"electrons_per_atom": 7.8, "centre_eV": -2.68, "lower_mark_eV": -4.9, "upper_mark_eV": -0.8}, "Ga 4s": {"electrons_per_atom": 1.2, "centre_eV": -7.82, "lower_mark_eV": -10.5, "upper_mark_eV": -3.7}, "Ga 4p": {"electrons_per_atom": 2.6, "centre_eV": -4.39, "lower_mark_eV": -8.2, "upper_mark_eV": -1.4}}, "states_at_the_fermi_level_per_eV_per_atom": 0.48, "mean_states_per_eV_per_atom_in_ranges_from_the_fermi_level": {"−1.5 to 0 eV": 0.86, "−0.3 to 0 eV": 0.4, "0 to 0.3 eV": 0.59, "0 to 1.5 eV": 0.75}, "shares_at_the_fermi_level_percent": {"Co 3d": 80, "Ga 4p": 11, "Ga 4s": 2, "the rest": 7}, "states_at_the_fermi_level_per_eV_per_atom_of_its_element": {"Co 3d": 0.55, "Ga 4s": 0.034, "Ga 4p": 0.18}}, "ground_state": {"method": "r²SCAN", "program": "our DFT code", "energy_above_hull_meV_per_atom": 4, "magnetic_order": "ferromagnetic"}, "notes_on_the_results": {"notes": ["Within 1.5 eV of the Fermi level the density of states, per eV and atom and averaged over about 0.1 eV, is highest (1.54) at −1.00 eV. It stays above half of that from −1.23 to −0.43 eV. Within 1.5 eV of the Fermi level it is lowest (0.30) at +1.35 eV."]}, "run_times": {"this_property": ["Our DFT code, r²SCAN single point with density of states (10 atoms, 648 k-points, 4,046-point k-mesh for the density of states, spin-polarised): 2.1 min on 16 vCPUs (AMD EPYC)."]}}